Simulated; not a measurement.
{"formula": "Ca2PdAu", "space_group": "P4/mmm", "property": "relaxed structure and formation energy", "method": {"name": "r²SCAN", "program": "dft", "known_error": "On alloys and other crystals with few anions or none in our tests, it missed measured formation enthalpies by 0.05 eV per atom and volumes by 1.5% on average. Its competing phases and elements may have used any of our builds. Put on one zero, their energies agreed within 0.13 meV per atom in nine of ten, but about one magnetic run in fifty ended in another state."}, "notes": ["A learned potential took the relaxation's first steps, and DFT finished it. No distortion of lower symmetry was looked for, except any that an order of spins or orbitals brings, so the crystal may be unstable against one.", "The values with spin–orbit coupling rest on a further run, with no atom moved. All the others leave it out.", "The hull is built from a list of measured and predicted phases of these elements, in the same method. Most of those were relaxed by a learned potential and then loosely by DFT, which in a few left the potential's cell as it was.", "In our tests the cohesive energies of 22 transition metals missed by 0.4 eV per atom on average, and a compound carries its elements' errors in proportion.", "The states at the Fermi level are averaged over about 0.1 eV.", "The formation energy is relative to fcc Ca, fcc Pd (ferromagnetic in r²SCAN, unlike the real metal; the moments lower that metal by about 10 meV per Pd atom) and fcc Au."], "structure": {"cell": {"a": 3.57, "c": 7.069}, "sites": [["Ca", "2g", 0, 0, 0.2427], ["Pd", "1c", 0.5, 0.5, 0], ["Au", "1d", 0.5, 0.5, 0.5]], "relaxed_in": "r²SCAN", "before_relaxation": {"source": "a calculated one from the Open Quantum Materials Database", "space_group": "P4/mmm", "cell": {"a": 3.585, "c": 7.125}, "sites": [["Ca", "2g", 0, 0, 0.2422], ["Pd", "1c", 0.5, 0.5, 0], ["Au", "1d", 0.5, 0.5, 0.5]]}}, "values": {"formation_energy_eV_per_atom": -0.75, "energy_above_hull_meV_per_atom": 35, "cohesive_energy_eV_per_atom": 3.67, "band_gap_eV": 0.0, "states_at_fermi_level_per_eV_per_atom": 0.42, "unenhanced_sommerfeld_coefficient_mJ_per_K2_per_mol_of_atoms": 1.0, "density_g_per_cm3": 7.07, "volume_Å3_per_atom": 22.52, "magnetic_order": "none", "formation_energy_with_spin_orbit_eV_per_atom": -0.748, "band_gap_with_spin_orbit_eV": 0.0, "states_at_fermi_level_with_spin_orbit_per_eV_per_atom": 0.44, "dimensions_of_bonding": 3, "is_polar": false, "nearest_neighbours_Å": {"Ca–Pd": 3.05, "Ca–Au": 3.11}, "neighbours": {"Ca": "4 Pd at 3.05 Å, 4 Au at 3.11 Å and 6 Ca (1 at 3.43, 4 at 3.57 and 1 at 3.64 Å)", "Pd": "8 Ca at 3.05 Å, 2 Au at 3.53 Å and 4 Pd at 3.57 Å", "Au": "8 Ca at 3.11 Å, 2 Pd at 3.53 Å and 4 Au at 3.57 Å"}, "lowest_mixture_of_other_formulas": [{"formula": "Ca4Pd3Au", "space_group": "Pmm2", "share_of_atoms": 0.5, "formation_energy_eV_per_atom": -0.73, "structure_is_by_analogy": true}, {"formula": "Ca4PdAu3", "space_group": "Pmm2", "share_of_atoms": 0.5, "formation_energy_eV_per_atom": -0.817, "structure_is_from": "OQMD"}], "energy_above_that_mixture_meV_per_atom": 23}, "notes_on_the_results": {"notes": ["The crystal lies 35 meV per atom above another structure of this formula, one from Alexandria in space group P2_1/m. That structure has a formation energy of −0.785 eV per atom and 24.2 Å³ per atom, and is listed with 8 atoms in its primitive cell. On its own mesh of k-points, that structure's gap is zero in r²SCAN.", "No lower state came from starting with parallel spins."]}, "run_times": {"relaxation_and_ground_state": ["The learned potential PET-MAD, first guess at the structure, which DFT may not use (4 atoms): 12 s on 4 vCPUs (AMD EPYC).", "r²SCAN single point, 4 runs (4 atoms): from 6 s (384 k-points, light settings) to 11 s (384 k-points, spin-polarised, light settings) on 4 vCPUs (Intel Xeon), summing to 34 s.", "r²SCAN relaxation (4 atoms, 432 k-points, 5 steps): 7 s on 4 vCPUs (Intel Xeon).", "r²SCAN relaxation (4 atoms, 2,366 k-points, 5 steps): 10 s on 16 vCPUs (AMD EPYC).", "r²SCAN single point with band energies (4 atoms, 486 k-points, bands at 234 k-points): 22 s on 4 vCPUs (Intel Xeon).", "r²SCAN single point with density of states (4 atoms, 1,600 k-points): 21 s on 4 vCPUs (Intel Xeon).", "r²SCAN+SOC single point with density of states (4 atoms, 1,600 k-points): 20 s on 16 vCPUs (Intel Xeon).", "Together these used 14 vCPU-minutes."]}}